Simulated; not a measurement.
{"formula": "Rb2U3HfO12", "space_group": "R-3m", "property": "refractive index and optical absorption", "method": {"name": "r²SCAN by independent particles, moved to HSE06's gap, without excitons, local fields, phonons or spin–orbit coupling", "program": "dft", "known_error": "In our tests on 54 crystals with direct gaps over 1.2 eV, it missed the refractive index measured below the gap by 3% on average, while Abbe numbers were about a quarter too high, and absorption near the edge was often only half the measured."}, "notes": ["The onsets share the error of HSE06's gap. In our three tests on gaps that end in an empty f level, HSE06 without spin–orbit coupling lay 0 to 1.1 eV above the measured optical gap.", "The remaining notes are on the crystal's structure and ground state.", "Where empty 5f levels set the gap, that in r²SCAN can be far narrower than a hybrid functional's, and we haven't tested it against measurement.", "With spin–orbit coupling a gap in r²SCAN is usually too narrow, so it needn't be nearer the real one than the gap without."], "caution": "Some of these results are doubtful; see the notes after them.", "structure": {"cell": {"a": 7.905, "c": 18.475}, "sites": [["Rb", "6c", 0, 0, 0.3722], ["U", "9d", 0.5, 0, 0.5], ["Hf", "3a", 0, 0, 0], ["O", "18h", 0.1253, 0.8747, 0.9371], ["O", "18h", 0.1278, 0.8722, 0.191]], "relaxed_in": "r²SCAN", "starting_structure": "a calculated one from the Alexandria database"}, "values": {"refractive_index_at_long_wavelengths": 1.94, "electronic_permittivity": 3.77, "refractive_index_at_589_nm": 2.0, "refractive_index_at_589_nm_by_polarisation": {"across c": 2.0, "along c": 1.99}, "birefringence_at_long_wavelengths": 0.001, "birefringence_at_589_nm": 0.012, "abbe_number": 23, "onset_of_direct_absorption_at_1_per_μm_eV": 4.22, "onset_above_band_gap_eV": 0.49, "onset_of_direct_absorption_at_10_per_μm_eV": 4.57, "direct_absorption_at_589_nm_per_μm": 0, "efficiency_of_an_ideal_solar_cell_0.5_μm_thick_by_direct_absorption_percent": 0.0}, "ground_state": {"method": "r²SCAN", "program": "dft", "energy_above_hull_meV_per_atom": 40, "magnetic_order": "none"}, "notes_on_the_results": {"notes": ["Every transition is moved up by 1.65 eV, which makes the least direct gap 3.74 eV, as in HSE06. That is also its band gap, to within 0.02 eV.", "The transition across r²SCAN's least direct gap, at Γ, is forbidden or nearly so: its Kane energy 2|p|²/m is under 0.01 eV. The first transition at that point whose mean Kane energy is 1 eV or more lies 2.39 eV higher.", "Direct absorption that is under 1 per μm, but can still matter in a thick piece, begins at the least direct gap of 3.74 eV.", "Some polarisation reaches 1 per μm at 4.20 eV, and at 4.45 eV all of them do, a spread of 0.24 eV. By axis, it is first reached at 4.20 eV across c and 4.45 eV along c.", "Up to 11 eV, the mean ε₂, smoothed by 0.1 eV, has peaks of 3.7 at 5.0 eV, 4.0 at 7.8 eV and 3.8 at 8.5 eV.", "With an empty 5f shell, the real absorption can begin far under HSE06's gap. UO₃'s begins about 1 eV under it (Wei et al., Chem. Sci. 16, 6744, 2025), and uranyl salts absorb from 2.5 eV (Skrodzki et al., Sci. Rep. 8, 11629, 2018), though our HSE06 gives UO₂F₂ a gap of 5.0 eV. If p, d or f levels of uranium form a band edge, spin–orbit coupling mixes them, which can brighten a weak or forbidden transition, though not one that parity forbids, and can shrink the spread between polarisations. r²SCAN misplaces the f levels of uranium, so the transitions from or to them are unreliable.", "Spin–orbit coupling, which is left out, narrows the least direct gap by 0.50 eV, and may move the onsets by as much. A solar cell's efficiency could be far from this one."]}, "run_times": {"this_property": ["HSE06 single point with band energies (18 atoms, 3×3×3 k-mesh, bands at 5 k-points): 93 s on 16 vCPUs (Intel Xeon).", "r²SCAN single point with independent-particle optics (18 atoms, 4×4×4 k-mesh, 186 bands, k·p interpolation between the k-points): 57 s on 4 vCPUs (AMD EPYC).", "r²SCAN single point with independent-particle optics (18 atoms, 4×4×4 k-mesh, 1 k-point for the optics, 70 empty bands): 17 s on 4 vCPUs (AMD EPYC).", "Together these used 30 vCPU-minutes."]}}